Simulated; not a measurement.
{"material": "amorphous SiO₂/largely crystalline HfO₂ with an oxide layer of 50% Pr and 50% W", "family": "dipole layers between amorphous silica and largely crystalline hafnia", "design": {"dopant": "Pr", "codopant": "W", "share": 50}, "added_cations_1e14_per_cm2": {"Pr": 3.63, "W": 3.63}, "method": "Learned potentials made this structure. NEP89 quenched the two films, and PET-MAD relaxed them, and then, with every mass set to 25 u, melted the middle of the stack at 5000 K, held it at 3200 K for 4.5 ps, cooled it to 1400 K in 9 ps and then to 100 K, and relaxed it. r²SCAN in our DFT code at 500 eV (PAW, Γ point, dipole correction) then relaxed it for up to 12 steps, towards 0.12 eV/Å. Atoms tagged 0 stayed where the potentials put them, and those tagged 2 moved as one body. The undoped stacks' and crystalline oxides' values were calculated beforehand in our DFT code, with the same PAW files. A threshold shift is the vacuum step of a blank, which is the same stack with a layer of HfO₂, less this stack's. The learned potential is poor for open 4f shells, so it melted La in place of Pr, and only the DFT relaxation tells the two apart. There Pr is trivalent, with its 4f electrons held in the core, so their levels are left out of the gap.", "check_against_measurements": "This method missed its check: for six elements, differences between mean shifts were 0.32 V off, where 0.25 was allowed and predicting no change gives 0.44. That supports a large change's direction, and not its size. The other quantities are unchecked. No measured shift was compared for Pr. No measured shift was compared for W.", "limits": "There is no silicon channel, gate metal or fixed charge, and the layer was put at the interface by hand. The potentials have no explicit long-range electrostatics. PET-MAD's energies favour large dipoles more than r²SCAN's do, so it probably exaggerates differences between layers. The slab's free faces can set its gap. The melt's height is fixed by an assumed volume for each oxide, which the added thickness mostly repeats.", "note": "This is one small glass. Its step scatters from glass to glass by 0.6 to 1.2 V, depending on the layer, so only the mean of many is a prediction. A state's shares are as our DFT code divides it among the atoms, and another division would give other shares.", "caution": "Some of these results are doubtful; see the notes after them.", "zero_of_the_shifts": "The blank only adds HfO₂ to HfO₂, which should shift nothing, yet its vacuum step lies 0.26 ± 0.05 V from that of the stack with no layer, for an unknown cause. So the zero of these shifts is unsure by about that much, and those from the blank were mostly more negative than the measured ones.", "threshold_shift_of_all_cells_V": {"mean": -0.408, "standard_error": 0.081, "cells": 127, "mean_from_the_stack_with_no_layer": -0.145}, "r2SCAN": {"vacuum_step_hafnia_less_silica_eV": -0.529, "slab_gap_eV": 3.673, "highest_filled_state_shares": {"O": 0.95, "Si": 0.0, "Hf": 0.05, "W": 0.0, "Pr": 0.0}, "lowest_empty_state_shares": {"O": 0.4, "Si": 0.0, "Hf": 0.05, "W": 0.5, "Pr": 0.04}, "threshold_shift_V": -0.469, "largest_force_left_eV_per_angstrom": 0.095, "dopants": {"Pr": {"effective_coordination_number": 6.21, "oxygen_bond_angstrom": 2.435, "share_of_its_oxygens_on_Si": 0.23, "share_of_its_oxygens_on_Hf": 0.42}, "W": {"effective_coordination_number": 4.11, "oxygen_bond_angstrom": 1.8, "share_of_its_oxygens_on_Si": 0.0, "share_of_its_oxygens_on_Hf": 0.41}}, "Si_O_Si_bridges": 46, "oxygens_on_one_Si": 4, "O_O_bonds": 0}, "structure_from_the_learned_potentials": {"cell_angstrom": [10.5, 10.5, 30.0], "elements": "O O Si Si Si Si O Si O O O Si O O O O O O O O Si Si Si Si O O O O O O O Si O O O O O O Si O Si O O O Si Si Si Si O O Si Si Si O O O Si O O O O O O Si Si Si O O O O O O Hf O O O Hf O Hf O O Hf Hf O Hf O O O O Hf O Hf Hf O O O O O O O O O O O O O O O O Hf O O Hf Hf O Hf O O O O Hf Hf Hf O Hf Hf Hf Hf O O O O O O Hf O O O O Hf Hf O O Hf O W O O W Pr O W O O O O O Pr O O O O O O O Pr W O O Pr", "tags": "01000011111001110101001001000010001001101101101111101111101100010011000011211122222122212221112211222121211111121222211212121221121122211211212111111111111111111111111111", "positions_angstrom": [[1.488, 1.186, 6.865], [3.587, 1.53, 9.695], [5.208, 3.607, 6.209], [2.001, 6.512, 8.43], [0.108, 1.765, 7.56], [2.524, 10.424, 6.639], [0.257, 3.803, 10.986], [8.101, 1.025, 11.931], [3.46, 3.518, 11.529], [3.998, 0.958, 12.183], [6.965, 2.259, 11.925], [10.142, 4.735, 7.86], [2.964, 9.984, 8.158], [10.013, 8.813, 10.177], [4.898, 9.846, 10.235], [7.843, 0.362, 13.362], [0.076, 7.246, 5.066], [5.962, 7.3, 14.084], [6.92, 10.474, 6.078], [5.316, 9.465, 12.959], [5.449, 0.636, 6.412], [6.545, 5.991, 6.351], [4.216, 4.956, 11.439], [3.738, 6.014, 6.074], [5.057, 3.62, 7.826], [6.591, 3.788, 9.851], [7.717, 6.801, 5.595], [5.443, 2.107, 5.732], [2.614, 6.814, 5.242], [1.752, 9.341, 5.708], [1.802, 7.228, 9.872], [5.653, 4.68, 8.889], [9.348, 0.839, 7.05], [1.266, 7.563, 7.434], [7.571, 7.983, 10.637], [9.539, 5.99, 7.039], [3.376, 6.123, 7.659], [3.124, 8.881, 11.669], [9.543, 4.809, 10.655], [9.103, 8.836, 6.181], [4.349, 9.902, 11.748], [0.168, 1.763, 9.198], [10.342, 3.314, 7.079], [1.076, 7.659, 12.282], [6.873, 3.804, 11.436], [9.23, 7.217, 5.995], [3.163, 1.976, 11.187], [4.868, 8.432, 14.242], [4.517, 5.316, 9.883], [9.137, 4.517, 9.118], [0.249, 2.188, 10.771], [4.172, 0.146, 9.037], [2.688, 7.579, 12.535], [8.264, 4.615, 11.653], [9.953, 6.337, 10.898], [9.503, 10.07, 17.065], [0.456, 7.6, 10.745], [7.96, 9.428, 8.275], [1.617, 1.633, 11.406], [7.95, 0.052, 10.649], [6.523, 4.466, 5.783], [3.907, 4.44, 5.646], [3.986, 0.092, 5.892], [8.337, 9.155, 9.875], [1.427, 7.761, 5.817], [8.323, 10.082, 6.848], [5.687, 4.699, 12.129], [3.358, 6.153, 12.093], [5.176, 6.732, 5.884], [1.083, 5.178, 8.47], [6.45, 5.825, 8.002], [5.37, 0.556, 8.031], [7.671, 1.625, 20.833], [4.878, 9.485, 15.46], [7.537, 4.176, 23.112], [3.898, 2.83, 19.016], [4.796, 9.627, 17.59], [9.326, 6.001, 21.168], [7.538, 7.957, 24.491], [0.542, 6.71, 22.91], [4.037, 4.182, 23.122], [5.788, 5.293, 23.395], [4.036, 7.96, 24.497], [1.198, 5.956, 18.966], [5.788, 0.048, 23.404], [0.537, 4.181, 23.121], [9.287, 1.411, 24.884], [5.764, 5.397, 21.256], [2.286, 1.416, 24.891], [4.037, 2.712, 24.515], [5.788, 1.413, 24.881], [0.638, 6.822, 20.659], [7.412, 6.751, 20.81], [0.49, 0.556, 19.214], [2.288, 9.108, 24.928], [2.287, 3.86, 24.934], [8.914, 8.796, 14.54], [2.522, 8.053, 20.636], [9.284, 3.856, 24.933], [0.54, 9.435, 23.111], [4.03, 1.463, 22.928], [5.735, 7.931, 20.662], [2.286, 6.666, 24.875], [5.829, 0.44, 21.332], [7.536, 1.458, 22.926], [0.238, 8.572, 19.701], [6.781, 9.418, 17.817], [5.991, 2.785, 20.466], [8.303, 1.194, 18.954], [4.124, 6.906, 20.882], [8.16, 8.058, 19.488], [4.025, 6.711, 22.911], [9.142, 9.83, 19.192], [0.539, 7.958, 24.496], [5.789, 9.104, 24.923], [2.287, 0.054, 23.409], [7.537, 9.431, 23.105], [3.304, 7.916, 14.012], [3.982, 5.581, 19.299], [4.036, 9.435, 23.111], [2.034, 9.658, 19.497], [0.537, 2.711, 24.516], [4.149, 1.447, 20.746], [9.288, 6.661, 24.863], [0.54, 1.879, 20.837], [9.287, 5.292, 23.395], [2.287, 5.298, 23.4], [2.246, 4.24, 19.549], [8.997, 7.226, 16.967], [5.79, 3.858, 24.934], [2.761, 8.919, 17.748], [2.278, 0.309, 21.239], [5.786, 6.664, 24.862], [0.539, 1.463, 22.929], [7.537, 2.709, 24.512], [2.235, 5.517, 21.279], [3.954, 2.916, 15.31], [9.286, 9.101, 24.921], [7.017, 5.743, 19.02], [5.584, 4.347, 19.368], [9.289, 0.048, 23.404], [3.978, 0.029, 19.308], [7.536, 6.705, 22.907], [7.075, 7.443, 17.765], [6.462, 3.63, 14.53], [3.464, 2.523, 16.999], [9.064, 5.924, 14.202], [2.001, 1.571, 16.935], [5.767, 4.738, 15.729], [5.694, 1.287, 14.565], [0.884, 6.357, 15.715], [9.676, 5.958, 15.868], [0.577, 3.199, 19.213], [2.633, 4.177, 17.384], [7.011, 5.924, 16.18], [5.061, 7.533, 17.517], [9.116, 0.044, 21.172], [10.115, 2.152, 17.43], [9.558, 4.319, 16.548], [5.586, 3.86, 17.32], [4.764, 1.144, 16.968], [9.254, 2.746, 21.157], [2.369, 2.817, 21.028], [4.266, 5.585, 15.385], [7.522, 0.936, 15.859], [7.859, 7.451, 12.863], [8.932, 10.416, 15.344], [10.198, 1.047, 14.95], [9.558, 1.676, 11.708], [2.81, 6.638, 17.118]]}, "structure_after_r2SCAN": {"cell_angstrom": [10.5, 10.5, 30.0], "elements": "O O Si Si Si Si O Si O O O Si O O O O O O O O Si Si Si Si O O O O O O O Si O O O O O O Si O Si O O O Si Si Si Si O O Si Si Si O O O Si O O O O O O Si Si Si O O O O O O Hf O O O Hf O Hf O O Hf Hf O Hf O O O O Hf O Hf Hf O O O O O O O O O O O O O O O O Hf O O Hf Hf O Hf O O O O Hf Hf Hf O Hf Hf Hf Hf O O O O O O Hf O O O O Hf Hf O O Hf O W O O W Pr O W O O O O O Pr O O O O O O O Pr W O O Pr", "tags": "01000011111001110101001001000010001001101101101111101111101100010011000011211122222122212221112211222121211111121222211212121221121122211211212111111111111111111111111111", "positions_angstrom": [[1.488, 1.186, 6.865], [3.61, 1.519, 9.708], [5.208, 3.607, 6.209], [2.001, 6.512, 8.43], [0.108, 1.765, 7.56], [2.524, 10.424, 6.639], [0.281, 3.741, 10.976], [8.131, 0.941, 11.898], [3.474, 3.445, 11.547], [4.017, 0.853, 12.184], [6.999, 2.155, 11.795], [10.142, 4.735, 7.86], [2.964, 9.984, 8.158], [10.034, 8.749, 10.155], [4.89, 9.799, 10.206], [7.898, 0.288, 13.331], [0.076, 7.246, 5.066], [5.974, 7.004, 13.809], [6.92, 10.474, 6.078], [5.334, 9.347, 12.935], [5.449, 0.636, 6.412], [6.545, 5.991, 6.351], [4.229, 4.875, 11.447], [3.738, 6.014, 6.074], [5.057, 3.62, 7.826], [6.617, 3.777, 9.809], [7.717, 6.801, 5.595], [5.443, 2.107, 5.732], [2.614, 6.814, 5.242], [1.752, 9.341, 5.708], [1.811, 7.202, 9.875], [5.653, 4.68, 8.889], [9.348, 0.839, 7.05], [1.266, 7.563, 7.434], [7.623, 7.871, 10.607], [9.539, 5.99, 7.039], [3.376, 6.123, 7.659], [3.156, 8.774, 11.655], [9.574, 4.748, 10.655], [9.103, 8.836, 6.181], [4.367, 9.808, 11.73], [0.187, 1.738, 9.188], [10.342, 3.314, 7.079], [1.087, 7.612, 12.287], [6.886, 3.706, 11.393], [9.23, 7.217, 5.995], [3.191, 1.903, 11.22], [4.964, 8.17, 14.118], [4.521, 5.278, 9.895], [9.148, 4.507, 9.118], [0.279, 2.124, 10.771], [4.172, 0.146, 9.037], [2.698, 7.483, 12.527], [8.273, 4.546, 11.63], [9.983, 6.273, 10.927], [9.721, 9.577, 16.893], [0.47, 7.558, 10.756], [7.96, 9.428, 8.275], [1.64, 1.56, 11.406], [7.972, -0.033, 10.626], [6.523, 4.466, 5.783], [3.907, 4.44, 5.646], [3.986, 0.092, 5.892], [8.349, 9.077, 9.868], [1.427, 7.761, 5.817], [8.323, 10.082, 6.848], [5.712, 4.6, 12.105], [3.327, 6.047, 12.073], [5.176, 6.732, 5.884], [1.083, 5.178, 8.47], [6.45, 5.825, 8.002], [5.37, 0.556, 8.031], [7.914, 1.05, 20.715], [5.134, 9.093, 15.413], [7.778, 3.556, 22.985], [4.125, 2.313, 18.904], [5.033, 9.117, 17.512], [9.571, 5.421, 21.033], [7.779, 7.337, 24.364], [0.784, 6.091, 22.783], [4.279, 3.562, 22.995], [6.029, 4.673, 23.269], [4.277, 7.34, 24.37], [1.428, 5.414, 18.852], [6.029, -0.571, 23.277], [0.779, 3.561, 22.995], [9.528, 0.792, 24.757], [6.002, 4.801, 21.115], [2.528, 0.796, 24.764], [4.278, 2.092, 24.388], [6.029, 0.794, 24.755], [0.876, 6.269, 20.538], [7.664, 6.158, 20.668], [0.724, -0.0, 19.09], [2.529, 8.489, 24.801], [2.529, 3.241, 24.808], [8.897, 8.516, 14.289], [2.769, 7.482, 20.498], [9.525, 3.237, 24.806], [0.782, 8.815, 22.985], [4.271, 0.843, 22.802], [5.989, 7.344, 20.575], [2.527, 6.046, 24.748], [6.068, -0.134, 21.205], [7.777, 0.839, 22.799], [0.472, 8.012, 19.57], [7.029, 8.888, 17.715], [6.241, 2.21, 20.309], [8.576, 0.669, 18.83], [4.368, 6.337, 20.771], [8.401, 7.484, 19.358], [4.267, 6.091, 22.784], [9.378, 9.27, 19.06], [0.781, 7.339, 24.369], [6.031, 8.484, 24.796], [2.529, -0.566, 23.282], [7.779, 8.811, 22.978], [3.362, 7.768, 13.987], [4.212, 5.043, 19.164], [4.277, 8.816, 22.985], [2.265, 9.102, 19.381], [0.779, 2.092, 24.389], [4.409, 0.895, 20.634], [9.53, 6.042, 24.736], [0.795, 1.306, 20.729], [9.529, 4.672, 23.268], [2.528, 4.679, 23.273], [2.47, 3.684, 19.456], [9.219, 6.7, 16.808], [6.032, 3.238, 24.807], [3.001, 8.408, 17.629], [2.504, -0.267, 21.118], [6.027, 6.044, 24.735], [0.78, 0.844, 22.802], [7.779, 2.09, 24.385], [2.471, 4.946, 21.158], [4.081, 2.411, 15.201], [9.528, 8.482, 24.794], [7.242, 5.187, 18.859], [5.808, 3.796, 19.234], [9.53, -0.572, 23.278], [4.212, -0.509, 19.207], [7.777, 6.085, 22.781], [7.299, 6.914, 17.636], [6.549, 3.228, 14.358], [3.633, 2.016, 16.899], [9.335, 5.563, 14.065], [2.173, 1.053, 16.848], [5.89, 4.329, 15.578], [5.846, 0.874, 14.566], [1.159, 5.856, 15.626], [9.946, 5.45, 15.726], [0.797, 2.66, 19.142], [2.824, 3.659, 17.296], [7.149, 5.53, 15.941], [5.28, 7.028, 17.441], [9.312, -0.576, 21.028], [10.306, 1.633, 17.35], [9.78, 3.789, 16.363], [5.766, 3.425, 17.156], [4.961, 0.674, 16.907], [9.502, 2.14, 21.088], [2.62, 2.25, 20.931], [4.375, 5.164, 15.256], [7.702, 0.545, 15.887], [7.958, 7.028, 12.762], [9.058, 10.053, 15.243], [10.321, 0.698, 14.857], [9.586, 1.6, 11.685], [3.029, 6.116, 17.073]]}, "notes_on_the_results": {"known_limit": "Where our DFT code holds a lanthanide's 4f shell in the core, it uses pslibrary's PAW files with an added f projector. That projector was set by agreement with VASP, so a repeat in VASP isn't wholly independent. "}, "run_times": ["melt and quench of 2 cells with the learned potential PET-MAD, 64 runs (170 atoms): 2,576 to 5,684 s each on 4 vCPUs (AMD EPYC, Intel Xeon).", "r²SCAN relaxation in our DFT code, 128 runs (170 atoms): 158 to 1,750 s each on 16 vCPUs (AMD EPYC, Intel Xeon).", "HSE06 single point in our DFT code, 4 runs (170 atoms): 580 to 999 s each on 16 vCPUs (AMD EPYC, Intel Xeon)."]}